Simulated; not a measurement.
{"material": "amorphous Al₃₉Zn₃₇Si₂₄ oxide", "family": "silicate glasses and oxynitrides", "design": {"base": "Al", "second": "Si", "second_percent": 24, "third": "Zn", "third_percent": 37, "fourth": null, "fourth_percent": 0, "nitrogen": 0}, "nominal_atomic_percent": {"Al": 16.02, "O": 58.93, "Si": 9.86, "Zn": 15.2}, "method": "One cell of this glass, which learned potentials quenched from the melt and DFT then relaxed. One cell's values scatter about the glass's. Springs kept the hot anions from pairing. So fast a quench leaves more disorder than a real glass has, and the composition may really crystallise or unmix. VASP then calculated the cells in r²SCAN+rVV10 at one k-point, without spin. A cell counts as relaxed if no force is over 0.15 eV/Å. A learned potential proposes how the ions follow a strain or a field, and directions in which it slides are pinned. That can leave one cell's modulus a fifth too high. The moduli are Voigt's averages, an upper bound. Neighbours are counted within 1.32 times the cation's usual distance to its three nearest anions, and their means are over the cations. The mean bond length averages each kind of bond's median. The formation energy is from the elements' crystals and molecules, whose runs had their own cutoff and k-meshes, with no correction. The electrons' responses are plain r²SCAN's. The spectrum is of independent electrons on a finer mesh, with the empty bands raised by HSE06's shift. Tauc's line is fitted where α is 30,000 to 200,000 per cm, and no gap is given where it ends well below the cells' lowest transitions. The index is at 633 nm, from ε∞ in a finite field, with that spectrum's dispersion.", "check_against_measurements": {"summary": "Against measurements on dense films and bulk glasses of oxides and oxynitrides, this method's mean error, and its root-mean-square error in a change, were: density 1% low and 5% (45 cases); Young's modulus 18% low and 21% (29 cases); index 1% high and 3% (34 cases); dielectric constant κ 3% low and 37% (76 cases); Tauc gap 13% low and 23% (31 cases, and 1 with no value). Over amorphous materials of all sorts, they were 1% high and 2% for 50 bond lengths, and 1% high and 13% for 53 coordination numbers. No formation energy or thermal conductivity was compared.", "properties": {"density": {"bar": "met", "least_change_taken_as_resolved": "12%"}, "Young's modulus": {"bar": "missed, with an error in a change of 21% (23% among films), against a bar of 11% and 64% for predicting no change", "least_change_taken_as_resolved": "26%"}, "refractive index": {"bar": "missed, with an error in a change of 4.1% among films, against a bar of 3.5% and 19% for predicting no change", "least_change_taken_as_resolved": "7%"}, "dielectric constant κ": {"bar": "missed, with an error in a change of 37% (45% among films), against a bar of 15% and 90% for predicting no change", "least_change_taken_as_resolved": "57%"}, "Tauc gap": {"bar": "missed, with an error in a change of 23%, against a bar of 9% and 39% for predicting no change", "least_change_taken_as_resolved": "26%"}, "mean bond length": {"bar": "missed, with an error in a change of 2.7% among films, against a bar of 2% and 22% for predicting no change", "least_change_taken_as_resolved": "4%"}, "mean coordination number": {"bar": "missed, with an error in a change of 13% (15% among films), against a bar of 10% and 69% for predicting no change", "least_change_taken_as_resolved": "17%"}}}, "atoms_in_the_cell": {"Al": 16, "O": 60, "Si": 10, "Zn": 16}, "density_g_per_cm3": 3.612, "youngs_modulus_gpa": 100.168, "mean_coordination": 4.262, "mean_bond_length_angstrom": 1.836, "formation_energy_ev_per_atom": -2.622, "static_dielectric_constant": 7.942, "refractive_index": 1.687, "bulk_modulus_gpa": 76.201, "shear_modulus_gpa": 39.1, "electronic_dielectric_constant": 2.795, "hse06_gap_between_levels_at_gamma_ev": 4.506, "failures": [], "structure_from_the_learned_potential": {"cubic_cell_side_angstrom": 10.826, "positions_angstrom": {"Al": [[2.234, 2.371, 3.743], [8.134, 3.053, 7.081], [3.049, 4.957, 10.648], [9.185, 5.513, 8.361], [4.789, 7.14, 7.134], [3.242, 9.907, 6.933], [8.365, 9.201, 3.58], [5.877, 4.502, 5.95], [1.859, 2.777, 7.082], [2.06, 7.292, 5.703], [1.352, 5.806, 8.153], [8.971, 0.263, 8.708], [5.897, 9.811, 5.919], [5.418, 9.221, 2.592], [7.189, 1.097, 2.296], [3.156, 4.562, 5.683]], "O": [[2.559, 3.127, 10.62], [3.709, 9.648, 2.412], [0.521, 1.756, 7.354], [5.492, 6.891, 8.743], [7.841, 9.847, 9.257], [10.011, 0.325, 10.189], [7.936, 5.078, 9.572], [4.562, 1.223, 9.881], [7.818, 7.52, 10.396], [4.785, 3.628, 4.914], [1.305, 3.434, 2.719], [6.541, 3.807, 7.384], [0.851, 7.065, 6.988], [1.805, 8.48, 4.452], [5.014, 9.49, 10.182], [8.229, 0.347, 3.635], [4.219, 6.109, 0.592], [3.187, 2.308, 8.074], [8.593, 8.737, 1.883], [1.649, 0.758, 3.737], [10.745, 5.498, 9.137], [6.383, 2.462, 2.96], [8.428, 7.474, 4.255], [2.783, 10.225, 8.728], [6.443, 9.26, 4.061], [2.134, 0.208, 0.567], [6.084, 8.084, 6.406], [10.184, 9.325, 3.93], [6.923, 5.508, 5.061], [9.123, 4.54, 6.931], [1.573, 5.511, 0.847], [3.78, 2.29, 2.938], [7.973, 2.381, 5.458], [0.204, 6.854, 3.127], [2.709, 8.466, 0.217], [1.981, 4.536, 7.172], [4.525, 4.031, 9.734], [8.099, 1.397, 0.828], [0.06, 8.512, 9.89], [4.231, 10.199, 5.413], [6.738, 5.559, 1.061], [8.794, 7.125, 7.647], [2.576, 6.176, 9.358], [1.114, 9.139, 2.052], [6.264, 10.507, 1.726], [4.495, 5.515, 6.52], [2.417, 5.84, 4.726], [10.563, 1.163, 1.792], [9.99, 0.645, 5.435], [10.188, 10.21, 7.681], [5.488, 7.392, 2.527], [3.311, 8.042, 6.772], [7.462, 10.626, 6.089], [1.617, 10.396, 6.326], [10.359, 2.861, 10.777], [4.894, 4.714, 2.652], [9.304, 5.789, 0.963], [4.968, 10.309, 7.683], [2.355, 2.956, 5.388], [8.502, 1.79, 8.169]], "Si": [[0.583, 8.401, 3.394], [5.331, 5.957, 1.743], [5.019, 3.209, 3.318], [3.729, 2.603, 9.543], [9.686, 1.511, 0.497], [2.493, 9.639, 1.306], [8.334, 0.854, 5.248], [0.248, 0.339, 6.665], [4.343, 10.574, 9.179], [7.946, 6.012, 0.1]], "Zn": [[9.15, 6.869, 2.542], [1.087, 10.275, 9.862], [4.211, 7.629, 10.094], [10.743, 4.656, 0.198], [8.586, 6.18, 5.794], [6.009, 4.88, 8.907], [6.432, 7.241, 4.464], [1.259, 7.203, 10.715], [6.756, 10.214, 10.759], [1.464, 5.32, 2.909], [1.417, 2.153, 1.13], [7.216, 8.053, 8.533], [10.654, 0.36, 3.463], [10.41, 8.247, 7.941], [2.853, 10.253, 4.166], [9.235, 8.859, 0.077]]}}, "structure_relaxed_by_dft": {"cubic_cell_side_angstrom": 10.772, "positions_angstrom": {"Al": [[2.198, 2.368, 3.736], [8.087, 3.03, 7.058], [3.041, 4.937, 10.597], [9.149, 5.456, 8.372], [4.765, 7.097, 7.093], [3.256, 9.871, 6.883], [8.312, 9.165, 3.587], [5.854, 4.45, 5.916], [1.852, 2.742, 7.08], [2.048, 7.262, 5.663], [1.35, 5.784, 8.118], [8.94, 0.214, 8.62], [5.898, 9.761, 5.871], [5.389, 9.179, 2.587], [7.145, 1.102, 2.27], [3.138, 4.518, 5.673]], "O": [[2.527, 3.095, 10.56], [3.674, 9.569, 2.414], [0.517, 1.724, 7.39], [5.47, 6.852, 8.694], [7.844, 9.756, 9.246], [10.008, 0.368, 10.064], [7.893, 5.002, 9.564], [4.584, 1.21, 9.85], [7.758, 7.427, 10.398], [4.749, 3.56, 4.907], [1.295, 3.433, 2.702], [6.5, 3.777, 7.365], [0.84, 7.02, 6.938], [1.805, 8.457, 4.421], [5.037, 9.432, 10.138], [8.21, 0.388, 3.59], [4.207, 6.086, 0.596], [3.214, 2.286, 8.032], [8.535, 8.704, 1.893], [1.604, 0.762, 3.607], [10.712, 5.524, 9.136], [6.359, 2.49, 2.908], [8.4, 7.445, 4.28], [2.793, 10.179, 8.674], [6.431, 9.236, 4.038], [2.152, 0.216, 0.553], [6.046, 8.026, 6.338], [10.125, 9.322, 3.923], [6.909, 5.433, 5.014], [9.104, 4.489, 6.936], [1.581, 5.487, 0.853], [3.74, 2.26, 2.912], [7.903, 2.4, 5.42], [0.203, 6.83, 3.136], [2.685, 8.424, 0.196], [1.973, 4.499, 7.155], [4.519, 4.006, 9.735], [8.016, 1.295, 0.749], [0.042, 8.483, 9.841], [4.238, 10.186, 5.372], [6.705, 5.469, 1.129], [8.722, 7.055, 7.645], [2.593, 6.148, 9.3], [1.073, 9.111, 2.018], [6.181, 10.492, 1.738], [4.478, 5.471, 6.485], [2.416, 5.802, 4.706], [10.491, 1.311, 1.687], [9.971, 0.721, 5.382], [10.14, 10.12, 7.575], [5.462, 7.351, 2.551], [3.296, 8.011, 6.733], [7.477, 10.555, 6.032], [1.653, 10.4, 6.251], [10.017, 2.97, 10.532], [4.798, 4.7, 2.679], [9.27, 5.721, 1.016], [4.989, 10.249, 7.64], [2.325, 2.91, 5.381], [8.409, 1.715, 8.087]], "Si": [[0.568, 8.384, 3.379], [5.293, 5.92, 1.765], [4.978, 3.187, 3.302], [3.733, 2.579, 9.513], [9.593, 1.57, 0.374], [2.478, 9.584, 1.297], [8.315, 0.884, 5.211], [0.258, 0.348, 6.607], [4.357, 10.51, 9.135], [7.908, 5.92, 0.157]], "Zn": [[9.09, 6.818, 2.564], [1.083, 10.24, 9.785], [4.192, 7.595, 10.041], [10.736, 4.579, 0.268], [8.536, 6.139, 5.804], [5.984, 4.858, 8.882], [6.41, 7.185, 4.448], [1.221, 7.163, 10.655], [6.751, 10.287, 10.714], [1.481, 5.319, 2.914], [1.53, 2.063, 1.185], [7.166, 7.993, 8.554], [10.539, 0.395, 3.318], [10.339, 8.178, 7.906], [2.824, 10.249, 4.16], [9.161, 8.783, 0.086]]}}, "run_times": ["melt and quench on the learned potential PET-MAD-S 1.6 (with VASP's single points, to correct its pressure), 4 runs (100 atoms): 6,218 to 9,581 s each on 4 vCPUs (AMD EPYC).", "r²SCAN+rVV10 relaxation in VASP, 6 runs (97 to 102 atoms): 524 to 2,001 s each on 16 vCPUs (AMD EPYC, Intel Xeon).", "r²SCAN response to a field in VASP, 4 runs (100 to 102 atoms): 1,202 to 1,658 s each on 16 vCPUs (AMD EPYC, Intel Xeon).", "r²SCAN+rVV10 force constants in VASP, 4 runs (100 to 102 atoms): 963 to 1,783 s each on 16 vCPUs (AMD EPYC, Intel Xeon).", "r²SCAN+rVV10 elastic constants in VASP, 5 runs (97 to 102 atoms): 1,878 to 2,167 s each on 16 vCPUs (AMD EPYC, Intel Xeon).", "HSE06 levels in VASP, 4 runs (100 to 102 atoms): 111 to 194 s each on 16 vCPUs (AMD EPYC, Intel Xeon).", "r²SCAN optical spectrum in VASP, 4 runs (100 to 102 atoms): 404 to 962 s each on 16 vCPUs (AMD EPYC).", "melt and quench on the learned potential PET-MAD-S 1.6 (with VASP's single points, to correct its pressure), 2 runs (97 to 102 atoms): 2,617 to 3,135 s each on 16 vCPUs (AMD EPYC).", "r²SCAN+rVV10 elastic constants in VASP, with no result: 2,189 s on 16 vCPUs (AMD EPYC)."]}